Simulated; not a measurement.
{"material": "amorphous Si₀.₆Zr₀.₄O₁.₇₁N₀.₁₉ on 4H-SiC", "family": "amorphous insulators on GaN and silicon carbide", "design": {"channel": "4H-SiC", "host": "Si", "guest": "Zr", "share": 0.4, "nitrogen": 0.1}, "what": "one periodic stack of amorphous Si₀.₆Zr₀.₄O₁.₇₁N₀.₁₉ and 4H-SiC(0001), with two interfaces", "formula": "Zr14C120H24N8O70Si141", "method": "Quenched from the melt with the learned potential PET-MAD, and partly relaxed in r²SCAN with the channel's inner planes held. The barriers use this stack's line-up, HSE06 edges for the channel, and dielectric-dependent PBE0 edges for the vibrating glass. The channel is two mirrored halves, whose backs are capped with hydrogen and face each other across a gap.", "check_against_measurements": {"summary": "Barriers for holes were compared with 18 photoemission values from three groups, mostly of simple oxides on GaN. A change of insulator within one group's values was 0.63 eV off, against 1.03 eV for predicting no change, but among the metal oxides alone it was hardly better than predicting no change. Barriers for electrons failed the same check (1.6 eV off, no better than no change), and oxynitrides, the interface's own dipole and the other properties are unchecked.", "properties": {"barrier for holes": {"bar": "missed, with an error in a change of 0.63 eV, where 0.5 was allowed and predicting no change gives 1.03", "least_change_taken_as_resolved": "0.65 eV"}}, "failed": {"barrier for electrons": "an error in a change of 1.63 eV, against a bar of 0.50 and 1.60 for predicting no change"}}, "known_limit": "Against 12 measured cases on GaN and SiC, ten of this method's conduction edges were within about 0.8 eV, as often high as low. MgO's was about 3 eV too low, and that of an oxide of Al and Ti 1.5 eV too high. So a change in the barrier for electrons between insulators was no better than predicting none.", "caveats": ["By our own rule, a cell is partly crystallised if its cations' strongest Bragg peak is over half a perfect crystal's. Glassy ones have 0.15 to 0.4 of it, and some lie between.", "The hybrid's gaps of these glasses can miss those of real films by about 2 eV either way. Silica's is 9.9 eV against a measured 8.9 (Afanas'ev and Stesmans, 2000), and MgO's barriers on GaN are 2.3 eV for holes and 0.1 for electrons, against a measured 1.2 and 2.8 (Supardan and colleagues, 2019)."], "against_photoemission": "This very pair wasn't compared. In the check's SiO₂ on 4H-SiC, the insulator's conduction edge over the channel's valence edge is 0.13 eV above one group's measured value, and the barrier for holes is 0.88 eV above one group's measured value. Nitrogen moves the valence edge, and this design may miss by another amount.", "quench_ps": 13.8, "partly_crystallised": false, "strongest_bragg_peak_of_the_cations": 0.181, "barriers_ev": {"electrons": 1.808, "holes": 1.687}, "r2scan_gap_at_one_k_point_ev": 1.729, "largest_force_left_ev_angstrom": 0.115, "structure_from_learned_potential": {"lattice_angstrom": [[9.228, 5.328, 0.0], [-9.228, 5.328, 0.0], [0.0, 0.0, 45.923]], "sites_fractional": [["Si", 0.9891, 0.4944, 0.5958], ["Si", 0.1614, 0.8352, 0.5959], ["Si", 0.9953, 0.9972, 0.5958], ["Si", 0.1509, 0.3284, 0.5987], ["Si", 0.3289, 0.6659, 0.5898], ["Si", 0.3257, 0.1645, 0.5977], ["Si", 0.4986, 0.5012, 0.5986], ["Si", 0.6642, 0.8362, 0.5978], ["Si", 0.496, 0.0035, 0.5954], ["Si", 0.6627, 0.3348, 0.598], ["Si", 0.827, 0.6635, 0.5978], ["Si", 0.8258, 0.1647, 0.5953], ["C", 0.161, 0.6654, 0.5841], ["C", 0.3293, 0.0003, 0.5826], ["C", 0.1617, 0.1687, 0.5835], ["C", 0.3259, 0.496, 0.5854], ["C", 0.4961, 0.8335, 0.583], ["C", 0.4937, 0.3321, 0.5842], ["C", 0.6617, 0.6688, 0.5838], ["C", 0.8292, 0.9988, 0.5829], ["C", 0.6618, 0.1677, 0.5821], ["C", 0.8281, 0.4991, 0.5824], ["C", 0.9944, 0.8305, 0.5823], ["C", 0.993, 0.331, 0.5818], ["Si", 0.1651, 0.6666, 0.5414], ["Si", 0.3329, 0.0011, 0.5417], ["Si", 0.1659, 0.1674, 0.5423], ["Si", 0.3321, 0.4982, 0.5421], ["Si", 0.5001, 0.8336, 0.5412], ["Si", 0.4991, 0.333, 0.5427], ["Si", 0.6664, 0.6674, 0.5426], ["Si", 0.8329, 0.9994, 0.5419], ["Si", 0.6661, 0.1679, 0.5417], ["Si", 0.8318, 0.4994, 0.5419], ["Si", 0.9986, 0.8327, 0.5418], ["Si", 0.9983, 0.332, 0.5415], ["C", 0.1667, 0.5, 0.5283], ["C", 0.3333, 0.8333, 0.5283], ["C", 0.1667, 1.0, 0.5283], ["C", 0.3333, 0.3333, 0.5283], ["C", 0.5, 0.6667, 0.5283], ["C", 0.5, 0.1667, 0.5283], ["C", 0.6667, 0.5, 0.5283], ["C", 0.8333, 0.8333, 0.5283], ["C", 0.6667, 1.0, 0.5283], ["C", 0.8333, 0.3333, 0.5283], ["C", 0.0, 0.6667, 0.5283], ["C", 0.0, 0.1667, 0.5283], ["Si", 0.1667, 0.5, 0.4871], ["Si", 0.3333, 0.8333, 0.4871], ["Si", 0.1667, 1.0, 0.4871], ["Si", 0.3333, 0.3333, 0.4871], ["Si", 0.5, 0.6667, 0.4871], ["Si", 0.5, 0.1667, 0.4871], ["Si", 0.6667, 0.5, 0.4871], ["Si", 0.8333, 0.8333, 0.4871], ["Si", 0.6667, 1.0, 0.4871], ["Si", 0.8333, 0.3333, 0.4871], ["Si", 0.0, 0.6667, 0.4871], ["Si", 0.0, 0.1667, 0.4871], ["C", 0.1667, 0.6667, 0.4734], ["C", 0.3333, 0.0, 0.4734], ["C", 0.1667, 0.1667, 0.4734], ["C", 0.3333, 0.5, 0.4734], ["C", 0.5, 0.8333, 0.4734], ["C", 0.5, 0.3333, 0.4734], ["C", 0.6667, 0.6667, 0.4734], ["C", 0.8333, 0.0, 0.4734], ["C", 0.6667, 0.1667, 0.4734], ["C", 0.8333, 0.5, 0.4734], ["C", 0.0, 0.8333, 0.4734], ["C", 0.0, 0.3333, 0.4734], ["Si", 0.1667, 0.6667, 0.4322], ["Si", 0.3333, 0.0, 0.4322], ["Si", 0.1667, 0.1667, 0.4322], ["Si", 0.3333, 0.5, 0.4322], ["Si", 0.5, 0.8333, 0.4322], ["Si", 0.5, 0.3333, 0.4322], ["Si", 0.6667, 0.6667, 0.4322], ["Si", 0.8333, 0.0, 0.4322], ["Si", 0.6667, 0.1667, 0.4322], ["Si", 0.8333, 0.5, 0.4322], ["Si", 0.0, 0.8333, 0.4322], ["Si", 0.0, 0.3333, 0.4322], ["C", 1.0, 0.5, 0.4187], ["C", 0.1667, 0.8333, 0.4187], ["C", 0.0, 0.0, 0.4187], ["C", 0.1667, 0.3333, 0.4187], ["C", 0.3333, 0.6667, 0.4187], ["C", 0.3333, 0.1667, 0.4187], ["C", 0.5, 0.5, 0.4187], ["C", 0.6667, 0.8333, 0.4187], ["C", 0.5, 1.0, 0.4187], ["C", 0.6667, 0.3333, 0.4187], ["C", 0.8333, 0.6667, 0.4187], ["C", 0.8333, 0.1667, 0.4187], ["Si", 1.0, 0.5, 0.3774], ["Si", 0.1667, 0.8333, 0.3774], ["Si", 0.0, 0.0, 0.3774], ["Si", 0.1667, 0.3333, 0.3774], ["Si", 0.3333, 0.6667, 0.3774], ["Si", 0.3333, 0.1667, 0.3774], ["Si", 0.5, 0.5, 0.3774], ["Si", 0.6667, 0.8333, 0.3774], ["Si", 0.5, 1.0, 0.3774], ["Si", 0.6667, 0.3333, 0.3774], ["Si", 0.8333, 0.6667, 0.3774], ["Si", 0.8333, 0.1667, 0.3774], ["C", 0.1667, 0.6667, 0.3637], ["C", 0.3333, 0.0, 0.3637], ["C", 0.1667, 0.1667, 0.3637], ["C", 0.3333, 0.5, 0.3637], ["C", 0.5, 0.8333, 0.3637], ["C", 0.5, 0.3333, 0.3637], ["C", 0.6667, 0.6667, 0.3637], ["C", 0.8333, 0.0, 0.3637], ["C", 0.6667, 0.1667, 0.3637], ["C", 0.8333, 0.5, 0.3637], ["C", 0.0, 0.8333, 0.3637], ["C", 0.0, 0.3333, 0.3637], ["H", 0.1667, 0.6667, 0.3404], ["H", 0.3333, 0.0, 0.3404], ["H", 0.1667, 0.1667, 0.3404], ["H", 0.3333, 0.5, 0.3404], ["H", 0.5, 0.8333, 0.3404], ["H", 0.5, 0.3333, 0.3404], ["H", 0.6667, 0.6667, 0.3404], ["H", 0.8333, 0.0, 0.3404], ["H", 0.6667, 0.1667, 0.3404], ["H", 0.8333, 0.5, 0.3404], ["H", 0.0, 0.8333, 0.3404], ["H", 0.0, 0.3333, 0.3404], ["Si", 0.0054, 0.5076, 0.9997], ["Si", 0.172, 0.8362, 0.0004], ["Si", 0.002, 0.0065, 0.0002], ["Si", 0.1757, 0.3447, 0.999], ["Si", 0.3459, 0.6761, 1.0], ["Si", 0.3329, 0.1635, 0.9998], ["Si", 0.5058, 0.5038, 0.9979], ["Si", 0.6687, 0.8335, 0.0001], ["Si", 0.5033, 0.0022, 0.0026], ["Si", 0.6709, 0.3287, 0.9975], ["Si", 0.8341, 0.6703, 0.0001], ["Si", 0.8364, 0.17, 0.0005], ["C", 0.1724, 0.6703, 0.0136], ["C", 0.3341, 0.0017, 0.0147], ["C", 0.1706, 0.1726, 0.013], ["C", 0.3413, 0.5058, 0.0135], ["C", 0.5076, 0.8384, 0.0153], ["C", 0.5029, 0.3325, 0.011], ["C", 0.6685, 0.6677, 0.0143], ["C", 0.8347, 0.0021, 0.0135], ["C", 0.6712, 0.1697, 0.0147], ["C", 0.8344, 0.5012, 0.0122], ["C", 0.003, 0.8372, 0.0129], ["C", 0.005, 0.339, 0.0126], ["Si", 0.1677, 0.6671, 0.0547], ["Si", 0.3329, 0.0002, 0.0553], ["Si", 0.1676, 0.168, 0.0545], ["Si", 0.3351, 0.5011, 0.0545], ["Si", 0.5015, 0.8338, 0.0555], ["Si", 0.5007, 0.3332, 0.0538], ["Si", 0.6662, 0.6665, 0.0549], ["Si", 0.833, 0.0, 0.0548], ["Si", 0.6677, 0.1676, 0.0552], ["Si", 0.833, 0.4997, 0.0542], ["Si", 0.0003, 0.834, 0.0546], ["Si", 0.0012, 0.3347, 0.0544], ["C", 0.1667, 0.5, 0.0684], ["C", 0.3333, 0.8333, 0.0684], ["C", 0.1667, 1.0, 0.0684], ["C", 0.3333, 0.3333, 0.0684], ["C", 0.5, 0.6667, 0.0684], ["C", 0.5, 0.1667, 0.0684], ["C", 0.6667, 0.5, 0.0684], ["C", 0.8333, 0.8333, 0.0684], ["C", 0.6667, 1.0, 0.0684], ["C", 0.8333, 0.3333, 0.0684], ["C", 0.0, 0.6667, 0.0684], ["C", 0.0, 0.1667, 0.0684], ["Si", 0.1667, 0.5, 0.1097], ["Si", 0.3333, 0.8333, 0.1097], ["Si", 0.1667, 1.0, 0.1097], ["Si", 0.3333, 0.3333, 0.1097], ["Si", 0.5, 0.6667, 0.1097], ["Si", 0.5, 0.1667, 0.1097], ["Si", 0.6667, 0.5, 0.1097], ["Si", 0.8333, 0.8333, 0.1097], ["Si", 0.6667, 1.0, 0.1097], ["Si", 0.8333, 0.3333, 0.1097], ["Si", 0.0, 0.6667, 0.1097], ["Si", 0.0, 0.1667, 0.1097], ["C", 0.1667, 0.6667, 0.1234], ["C", 0.3333, 0.0, 0.1234], ["C", 0.1667, 0.1667, 0.1234], ["C", 0.3333, 0.5, 0.1234], ["C", 0.5, 0.8333, 0.1234], ["C", 0.5, 0.3333, 0.1234], ["C", 0.6667, 0.6667, 0.1234], ["C", 0.8333, 0.0, 0.1234], ["C", 0.6667, 0.1667, 0.1234], ["C", 0.8333, 0.5, 0.1234], ["C", 0.0, 0.8333, 0.1234], ["C", 0.0, 0.3333, 0.1234], ["Si", 0.1667, 0.6667, 0.1645], ["Si", 0.3333, 0.0, 0.1645], ["Si", 0.1667, 0.1667, 0.1645], ["Si", 0.3333, 0.5, 0.1645], ["Si", 0.5, 0.8333, 0.1645], ["Si", 0.5, 0.3333, 0.1645], ["Si", 0.6667, 0.6667, 0.1645], ["Si", 0.8333, 0.0, 0.1645], ["Si", 0.6667, 0.1667, 0.1645], ["Si", 0.8333, 0.5, 0.1645], ["Si", 0.0, 0.8333, 0.1645], ["Si", 0.0, 0.3333, 0.1645], ["C", 1.0, 0.5, 0.1781], ["C", 0.1667, 0.8333, 0.1781], ["C", 0.0, 0.0, 0.1781], ["C", 0.1667, 0.3333, 0.1781], ["C", 0.3333, 0.6667, 0.1781], ["C", 0.3333, 0.1667, 0.1781], ["C", 0.5, 0.5, 0.1781], ["C", 0.6667, 0.8333, 0.1781], ["C", 0.5, 1.0, 0.1781], ["C", 0.6667, 0.3333, 0.1781], ["C", 0.8333, 0.6667, 0.1781], ["C", 0.8333, 0.1667, 0.1781], ["Si", 1.0, 0.5, 0.2193], ["Si", 0.1667, 0.8333, 0.2193], ["Si", 0.0, 0.0, 0.2193], ["Si", 0.1667, 0.3333, 0.2193], ["Si", 0.3333, 0.6667, 0.2193], ["Si", 0.3333, 0.1667, 0.2193], ["Si", 0.5, 0.5, 0.2193], ["Si", 0.6667, 0.8333, 0.2193], ["Si", 0.5, 1.0, 0.2193], ["Si", 0.6667, 0.3333, 0.2193], ["Si", 0.8333, 0.6667, 0.2193], ["Si", 0.8333, 0.1667, 0.2193], ["C", 0.1667, 0.6667, 0.233], ["C", 0.3333, 0.0, 0.233], ["C", 0.1667, 0.1667, 0.233], ["C", 0.3333, 0.5, 0.233], ["C", 0.5, 0.8333, 0.233], ["C", 0.5, 0.3333, 0.233], ["C", 0.6667, 0.6667, 0.233], ["C", 0.8333, 0.0, 0.233], ["C", 0.6667, 0.1667, 0.233], ["C", 0.8333, 0.5, 0.233], ["C", 0.0, 0.8333, 0.233], ["C", 0.0, 0.3333, 0.233], ["H", 0.1667, 0.6667, 0.2563], ["H", 0.3333, 0.0, 0.2563], ["H", 0.1667, 0.1667, 0.2563], ["H", 0.3333, 0.5, 0.2563], ["H", 0.5, 0.8333, 0.2563], ["H", 0.5, 0.3333, 0.2563], ["H", 0.6667, 0.6667, 0.2563], ["H", 0.8333, 0.0, 0.2563], ["H", 0.6667, 0.1667, 0.2563], ["H", 0.8333, 0.5, 0.2563], ["H", 0.0, 0.8333, 0.2563], ["H", 0.0, 0.3333, 0.2563], ["N", 0.0061, 0.7945, 0.7378], ["O", 0.7562, 0.1543, 0.832], ["O", 0.6902, 0.3615, 0.7003], ["O", 0.4058, 0.2515, 0.9064], ["O", 0.6802, 0.3035, 0.962], ["O", 0.2848, 0.0509, 0.8624], ["Zr", 0.1, 0.5492, 0.8438], ["O", 0.9909, 0.0235, 0.8318], ["O", 0.6622, 0.3444, 0.6329], ["O", 0.5636, 0.4137, 0.8418], ["O", 0.5098, 0.7903, 0.9003], ["O", 0.4818, 0.6435, 0.8513], ["Si", 0.8108, 0.8315, 0.8936], ["O", 0.7697, 0.1883, 0.7208], ["O", 0.8505, 0.171, 0.7757], ["Si", 0.8336, 0.26, 0.8015], ["Zr", 0.4206, 0.0056, 0.7635], ["O", 0.1663, 0.0879, 0.7496], ["Si", 0.0942, 0.6765, 0.9426], ["Si", 0.3049, 0.2319, 0.7648], ["O", 0.5154, 0.0068, 0.6305], ["O", 0.5765, 0.5317, 0.7931], ["O", 0.8649, 0.9735, 0.9139], ["Zr", 0.111, 0.4248, 0.9181], ["O", 0.9493, 0.8334, 0.879], ["Si", 0.6588, 0.0156, 0.6459], ["O", 0.9837, 0.4731, 0.6309], ["Zr", 0.2075, 0.126, 0.8272], ["Zr", 0.6446, 0.4889, 0.6607], ["N", 0.5252, 0.515, 0.96], ["N", 0.1781, 0.8374, 0.9624], ["O", 0.2948, 0.1321, 0.6328], ["O", 0.0345, 0.3986, 0.8763], ["Si", 0.1628, 0.4214, 0.79], ["O", 0.4977, 0.0052, 0.9681], ["Si", 0.5053, 0.2768, 0.7116], ["O", 0.0122, 0.5305, 0.9635], ["O", 0.6217, 0.0075, 0.68], ["Zr", 0.7895, 0.0063, 0.7491], ["N", 0.0924, 0.7437, 0.8419], ["O", 0.1139, 0.9536, 0.6789], ["O", 0.8438, 0.7423, 0.8215], ["Si", 0.2516, 0.9937, 0.9416], ["O", 0.4326, 0.3135, 0.7404], ["Si", 0.0161, 0.0572, 0.9308], ["O", 0.2556, 0.5425, 0.8155], ["Zr", 0.3501, 0.3596, 0.9334], ["O", 0.7119, 0.9047, 0.812], ["Zr", 0.711, 0.487, 0.8128], ["O", 0.8375, 0.1772, 0.9649], ["Si", 0.1501, 0.9864, 0.6456], ["O", 0.1236, 0.9939, 0.9215], ["O", 0.2669, 0.8146, 0.7584], ["O", 0.6621, 0.8719, 0.6329], ["Zr", 0.1309, 0.8325, 0.8833], ["O", 0.8207, 0.6784, 0.9645], ["O", 0.6691, 0.814, 0.9639], ["Si", 0.9624, 0.3238, 0.6461], ["O", 0.5762, 0.1911, 0.876], ["O", 0.21, 0.6464, 0.9252], ["Si", 0.738, 0.2101, 0.9422], ["O", 0.2656, 0.299, 0.8462], ["O", 0.5423, 0.0018, 0.7955], ["O", 0.5147, 0.9075, 0.8497], ["O", 0.957, 0.6187, 0.7923], ["O", 0.1011, 0.2216, 0.9203], ["Si", 0.6013, 0.0598, 0.7118], ["Si", 0.6219, 0.983, 0.8232], ["O", 0.0056, 0.365, 0.8106], ["O", 0.316, 0.1417, 0.9628], ["O", 0.7456, 0.857, 0.8635], ["O", 0.998, 0.0219, 0.9651], ["O", 0.9429, 0.4924, 0.7246], ["O", 0.5036, 0.5077, 0.6334], ["O", 0.7066, 0.6943, 0.9144], ["Si", 0.041, 0.9279, 0.7614], ["O", 0.6404, 0.0712, 0.9225], ["Si", 0.4453, 0.7528, 0.8681], ["O", 0.3606, 0.1469, 0.7879], ["Si", 0.6768, 0.6729, 0.9494], ["N", 0.4784, 0.1086, 0.7203], ["O", 0.0104, 0.9917, 0.631], ["Si", 0.0055, 0.7585, 0.8138], ["N", 0.8175, 0.1647, 0.6332], ["O", 0.8116, 0.6469, 0.6321], ["O", 0.1956, 0.368, 0.9639], ["O", 0.8539, 0.4501, 0.848], ["Si", 0.4131, 0.1249, 0.8887], ["Si", 0.8281, 0.8849, 0.8323], ["O", 0.1389, 0.4967, 0.7623], ["O", 0.1612, 0.8496, 0.6311], ["Zr", 0.7891, 0.2857, 0.874], ["Zr", 0.9252, 0.8333, 0.7006], ["O", 0.5743, 0.9428, 0.7379], ["O", 0.1113, 0.3234, 0.634], ["N", 0.2438, 0.3165, 0.7875], ["N", 0.3434, 0.972, 0.9127], ["O", 0.8547, 0.3256, 0.9177], ["O", 0.2701, 0.6917, 0.8686], ["O", 0.7592, 0.6551, 0.6881], ["O", 0.8616, 0.9724, 0.7128], ["O", 0.9326, 0.3431, 0.6795], ["Zr", 0.4264, 0.479, 0.8253], ["Zr", 0.4548, 0.8649, 0.9342], ["O", 0.7369, 0.33, 0.7929], ["O", 0.4634, 0.3367, 0.6837], ["O", 0.1004, 0.906, 0.7942], ["O", 0.3095, 0.4753, 0.9079], ["Zr", 0.0654, 0.6409, 0.7533], ["Si", 0.8383, 0.3524, 0.7066], ["O", 0.3764, 0.7054, 0.9659], ["O", 0.0084, 0.689, 0.9152], ["O", 0.8934, 0.9259, 0.7703]]}, "structure_after_r2scan": {"lattice_angstrom": [[9.228, 5.328, 0.0], [-9.228, 5.328, 0.0], [0.0, 0.0, 45.923]], "sites_fractional": [["Si", 0.9896, 0.4923, 0.5963], ["Si", 0.1617, 0.8338, 0.5963], ["Si", 0.9961, 0.9959, 0.596], ["Si", 0.1526, 0.3269, 0.5984], ["Si", 0.3297, 0.6647, 0.5902], ["Si", 0.326, 0.1625, 0.598], ["Si", 0.4992, 0.4993, 0.5989], ["Si", 0.6652, 0.8338, 0.5973], ["Si", 0.4972, 0.0015, 0.5959], ["Si", 0.6632, 0.3325, 0.598], ["Si", 0.8277, 0.6618, 0.5981], ["Si", 0.8266, 0.1627, 0.5953], ["C", 0.161, 0.6639, 0.5844], ["C", 0.3304, 0.9987, 0.583], ["C", 0.1625, 0.167, 0.5835], ["C", 0.327, 0.4949, 0.5854], ["C", 0.4966, 0.8319, 0.5829], ["C", 0.4941, 0.3304, 0.5844], ["C", 0.6622, 0.6666, 0.5838], ["C", 0.8304, 0.9973, 0.5827], ["C", 0.6623, 0.1659, 0.5823], ["C", 0.8291, 0.4977, 0.5827], ["C", 0.9947, 0.829, 0.5825], ["C", 0.9939, 0.3298, 0.5819], ["Si", 0.1651, 0.6664, 0.5415], ["Si", 0.3332, 0.0008, 0.542], ["Si", 0.1659, 0.1671, 0.5424], ["Si", 0.3324, 0.4982, 0.542], ["Si", 0.5001, 0.8333, 0.5412], ["Si", 0.4991, 0.3326, 0.5429], ["Si", 0.6666, 0.6669, 0.5426], ["Si", 0.8333, 0.9991, 0.5419], ["Si", 0.666, 0.1676, 0.5418], ["Si", 0.8321, 0.4991, 0.5422], ["Si", 0.9986, 0.8324, 0.542], ["Si", 0.9981, 0.3317, 0.5416], ["C", 0.1667, 0.5, 0.5283], ["C", 0.3333, 0.8333, 0.5283], ["C", 0.1667, 1.0, 0.5283], ["C", 0.3333, 0.3333, 0.5283], ["C", 0.5, 0.6667, 0.5283], ["C", 0.5, 0.1667, 0.5283], ["C", 0.6667, 0.5, 0.5283], ["C", 0.8333, 0.8333, 0.5283], ["C", 0.6667, 1.0, 0.5283], ["C", 0.8333, 0.3333, 0.5283], ["C", 0.0, 0.6667, 0.5283], ["C", 0.0, 0.1667, 0.5283], ["Si", 0.1667, 0.5, 0.4871], ["Si", 0.3333, 0.8333, 0.4871], ["Si", 0.1667, 1.0, 0.4871], ["Si", 0.3333, 0.3333, 0.4871], ["Si", 0.5, 0.6667, 0.4871], ["Si", 0.5, 0.1667, 0.4871], ["Si", 0.6667, 0.5, 0.4871], ["Si", 0.8333, 0.8333, 0.4871], ["Si", 0.6667, 1.0, 0.4871], ["Si", 0.8333, 0.3333, 0.4871], ["Si", 0.0, 0.6667, 0.4871], ["Si", 0.0, 0.1667, 0.4871], ["C", 0.1667, 0.6667, 0.4734], ["C", 0.3333, 0.0, 0.4734], ["C", 0.1667, 0.1667, 0.4734], ["C", 0.3333, 0.5, 0.4734], ["C", 0.5, 0.8333, 0.4734], ["C", 0.5, 0.3333, 0.4734], ["C", 0.6667, 0.6667, 0.4734], ["C", 0.8333, 0.0, 0.4734], ["C", 0.6667, 0.1667, 0.4734], ["C", 0.8333, 0.5, 0.4734], ["C", 0.0, 0.8333, 0.4734], ["C", 0.0, 0.3333, 0.4734], ["Si", 0.1667, 0.6667, 0.4322], ["Si", 0.3333, 0.0, 0.4322], ["Si", 0.1667, 0.1667, 0.4322], ["Si", 0.3333, 0.5, 0.4322], ["Si", 0.5, 0.8333, 0.4322], ["Si", 0.5, 0.3333, 0.4322], ["Si", 0.6667, 0.6667, 0.4322], ["Si", 0.8333, 0.0, 0.4322], ["Si", 0.6667, 0.1667, 0.4322], ["Si", 0.8333, 0.5, 0.4322], ["Si", 0.0, 0.8333, 0.4322], ["Si", 0.0, 0.3333, 0.4322], ["C", 1.0, 0.5, 0.4187], ["C", 0.1667, 0.8333, 0.4187], ["C", 0.0, 0.0, 0.4187], ["C", 0.1667, 0.3333, 0.4187], ["C", 0.3333, 0.6667, 0.4187], ["C", 0.3333, 0.1667, 0.4187], ["C", 0.5, 0.5, 0.4187], ["C", 0.6667, 0.8333, 0.4187], ["C", 0.5, 1.0, 0.4187], ["C", 0.6667, 0.3333, 0.4187], ["C", 0.8333, 0.6667, 0.4187], ["C", 0.8333, 0.1667, 0.4187], ["Si", 1.0, 0.5, 0.3774], ["Si", 0.1667, 0.8333, 0.3774], ["Si", 0.0, 0.0, 0.3774], ["Si", 0.1667, 0.3333, 0.3774], ["Si", 0.3333, 0.6667, 0.3774], ["Si", 0.3333, 0.1667, 0.3774], ["Si", 0.5, 0.5, 0.3774], ["Si", 0.6667, 0.8333, 0.3774], ["Si", 0.5, 1.0, 0.3774], ["Si", 0.6667, 0.3333, 0.3774], ["Si", 0.8333, 0.6667, 0.3774], ["Si", 0.8333, 0.1667, 0.3774], ["C", 0.1667, 0.6667, 0.3637], ["C", 0.3333, 0.0, 0.3637], ["C", 0.1667, 0.1667, 0.3637], ["C", 0.3333, 0.5, 0.3637], ["C", 0.5, 0.8333, 0.3637], ["C", 0.5, 0.3333, 0.3637], ["C", 0.6667, 0.6667, 0.3637], ["C", 0.8333, 0.0, 0.3637], ["C", 0.6667, 0.1667, 0.3637], ["C", 0.8333, 0.5, 0.3637], ["C", 0.0, 0.8333, 0.3637], ["C", 0.0, 0.3333, 0.3637], ["H", 0.1667, 0.6667, 0.3404], ["H", 0.3333, 0.0, 0.3404], ["H", 0.1667, 0.1667, 0.3404], ["H", 0.3333, 0.5, 0.3404], ["H", 0.5, 0.8333, 0.3404], ["H", 0.5, 0.3333, 0.3404], ["H", 0.6667, 0.6667, 0.3404], ["H", 0.8333, 0.0, 0.3404], ["H", 0.6667, 0.1667, 0.3404], ["H", 0.8333, 0.5, 0.3404], ["H", 0.0, 0.8333, 0.3404], ["H", 0.0, 0.3333, 0.3404], ["Si", 0.0063, 0.5048, 0.0003], ["Si", 0.1718, 0.8329, 0.0008], ["Si", 0.0027, 0.0038, 0.0001], ["Si", 0.1766, 0.3419, 0.999], ["Si", 0.3459, 0.6736, 0.0002], ["Si", 0.3334, 0.1605, 0.0001], ["Si", 0.5068, 0.5017, 0.9982], ["Si", 0.6692, 0.8314, 0.0001], ["Si", 0.5037, 0.0002, 0.0025], ["Si", 0.672, 0.3269, 0.9977], ["Si", 0.8351, 0.6688, 0.0003], ["Si", 0.838, 0.1684, 0.001], ["C", 0.1727, 0.6678, 0.0139], ["C", 0.3348, 0.9993, 0.0148], ["C", 0.1711, 0.1701, 0.0129], ["C", 0.3417, 0.5038, 0.0135], ["C", 0.5082, 0.8367, 0.0152], ["C", 0.5033, 0.3303, 0.011], ["C", 0.6693, 0.6663, 0.0144], ["C", 0.8356, 0.0, 0.0134], ["C", 0.6717, 0.1675, 0.0147], ["C", 0.8352, 0.4998, 0.0122], ["C", 0.0037, 0.8355, 0.0131], ["C", 0.0062, 0.337, 0.0129], ["Si", 0.1679, 0.6667, 0.0548], ["Si", 0.333, 0.9998, 0.0553], ["Si", 0.1676, 0.1675, 0.0544], ["Si", 0.3352, 0.5008, 0.0544], ["Si", 0.5018, 0.8337, 0.0554], ["Si", 0.5006, 0.3327, 0.0538], ["Si", 0.6662, 0.6663, 0.0549], ["Si", 0.8329, 0.9995, 0.0547], ["Si", 0.6676, 0.167, 0.0551], ["Si", 0.833, 0.4994, 0.0542], ["Si", 0.0004, 0.8337, 0.0546], ["Si", 0.0015, 0.3344, 0.0545], ["C", 0.1667, 0.5, 0.0684], ["C", 0.3333, 0.8333, 0.0684], ["C", 0.1667, 1.0, 0.0684], ["C", 0.3333, 0.3333, 0.0684], ["C", 0.5, 0.6667, 0.0684], ["C", 0.5, 0.1667, 0.0684], ["C", 0.6667, 0.5, 0.0684], ["C", 0.8333, 0.8333, 0.0684], ["C", 0.6667, 1.0, 0.0684], ["C", 0.8333, 0.3333, 0.0684], ["C", 0.0, 0.6667, 0.0684], ["C", 0.0, 0.1667, 0.0684], ["Si", 0.1667, 0.5, 0.1097], ["Si", 0.3333, 0.8333, 0.1097], ["Si", 0.1667, 1.0, 0.1097], ["Si", 0.3333, 0.3333, 0.1097], ["Si", 0.5, 0.6667, 0.1097], ["Si", 0.5, 0.1667, 0.1097], ["Si", 0.6667, 0.5, 0.1097], ["Si", 0.8333, 0.8333, 0.1097], ["Si", 0.6667, 1.0, 0.1097], ["Si", 0.8333, 0.3333, 0.1097], ["Si", 0.0, 0.6667, 0.1097], ["Si", 0.0, 0.1667, 0.1097], ["C", 0.1667, 0.6667, 0.1234], ["C", 0.3333, 0.0, 0.1234], ["C", 0.1667, 0.1667, 0.1234], ["C", 0.3333, 0.5, 0.1234], ["C", 0.5, 0.8333, 0.1234], ["C", 0.5, 0.3333, 0.1234], ["C", 0.6667, 0.6667, 0.1234], ["C", 0.8333, 0.0, 0.1234], ["C", 0.6667, 0.1667, 0.1234], ["C", 0.8333, 0.5, 0.1234], ["C", 0.0, 0.8333, 0.1234], ["C", 0.0, 0.3333, 0.1234], ["Si", 0.1667, 0.6667, 0.1645], ["Si", 0.3333, 0.0, 0.1645], ["Si", 0.1667, 0.1667, 0.1645], ["Si", 0.3333, 0.5, 0.1645], ["Si", 0.5, 0.8333, 0.1645], ["Si", 0.5, 0.3333, 0.1645], ["Si", 0.6667, 0.6667, 0.1645], ["Si", 0.8333, 0.0, 0.1645], ["Si", 0.6667, 0.1667, 0.1645], ["Si", 0.8333, 0.5, 0.1645], ["Si", 0.0, 0.8333, 0.1645], ["Si", 0.0, 0.3333, 0.1645], ["C", 1.0, 0.5, 0.1781], ["C", 0.1667, 0.8333, 0.1781], ["C", 0.0, 0.0, 0.1781], ["C", 0.1667, 0.3333, 0.1781], ["C", 0.3333, 0.6667, 0.1781], ["C", 0.3333, 0.1667, 0.1781], ["C", 0.5, 0.5, 0.1781], ["C", 0.6667, 0.8333, 0.1781], ["C", 0.5, 1.0, 0.1781], ["C", 0.6667, 0.3333, 0.1781], ["C", 0.8333, 0.6667, 0.1781], ["C", 0.8333, 0.1667, 0.1781], ["Si", 1.0, 0.5, 0.2193], ["Si", 0.1667, 0.8333, 0.2193], ["Si", 0.0, 0.0, 0.2193], ["Si", 0.1667, 0.3333, 0.2193], ["Si", 0.3333, 0.6667, 0.2193], ["Si", 0.3333, 0.1667, 0.2193], ["Si", 0.5, 0.5, 0.2193], ["Si", 0.6667, 0.8333, 0.2193], ["Si", 0.5, 1.0, 0.2193], ["Si", 0.6667, 0.3333, 0.2193], ["Si", 0.8333, 0.6667, 0.2193], ["Si", 0.8333, 0.1667, 0.2193], ["C", 0.1667, 0.6667, 0.233], ["C", 0.3333, 0.0, 0.233], ["C", 0.1667, 0.1667, 0.233], ["C", 0.3333, 0.5, 0.233], ["C", 0.5, 0.8333, 0.233], ["C", 0.5, 0.3333, 0.233], ["C", 0.6667, 0.6667, 0.233], ["C", 0.8333, 0.0, 0.233], ["C", 0.6667, 0.1667, 0.233], ["C", 0.8333, 0.5, 0.233], ["C", 0.0, 0.8333, 0.233], ["C", 0.0, 0.3333, 0.233], ["H", 0.1667, 0.6667, 0.2563], ["H", 0.3333, 0.0, 0.2563], ["H", 0.1667, 0.1667, 0.2563], ["H", 0.3333, 0.5, 0.2563], ["H", 0.5, 0.8333, 0.2563], ["H", 0.5, 0.3333, 0.2563], ["H", 0.6667, 0.6667, 0.2563], ["H", 0.8333, 0.0, 0.2563], ["H", 0.6667, 0.1667, 0.2563], ["H", 0.8333, 0.5, 0.2563], ["H", 0.0, 0.8333, 0.2563], ["H", 0.0, 0.3333, 0.2563], ["N", 0.0187, 0.779, 0.7386], ["O", 0.7682, 0.1376, 0.8318], ["O", 0.7028, 0.3475, 0.7012], ["O", 0.4146, 0.2418, 0.9067], ["O", 0.6832, 0.3015, 0.9622], ["O", 0.294, 0.0369, 0.8631], ["Zr", 0.1128, 0.5321, 0.8444], ["O", 0.0073, 0.0134, 0.8318], ["O", 0.6637, 0.3391, 0.633], ["O", 0.5881, 0.4092, 0.8427], ["O", 0.5221, 0.7874, 0.9003], ["O", 0.5031, 0.6308, 0.8528], ["Si", 0.8168, 0.8232, 0.8931], ["O", 0.7821, 0.1735, 0.7218], ["O", 0.8682, 0.1565, 0.7759], ["Si", 0.8493, 0.2452, 0.8018], ["Zr", 0.432, 0.9928, 0.7633], ["O", 0.1914, 0.0718, 0.7505], ["Si", 0.0986, 0.6698, 0.9431], ["Si", 0.3248, 0.22, 0.7659], ["O", 0.5192, 0.0022, 0.6311], ["O", 0.5914, 0.5172, 0.7934], ["O", 0.8721, 0.966, 0.9133], ["Zr", 0.1189, 0.4173, 0.9189], ["O", 0.9539, 0.8201, 0.8792], ["Si", 0.6634, 0.0098, 0.6458], ["O", 0.9835, 0.4678, 0.6314], ["Zr", 0.2242, 0.1142, 0.8273], ["Zr", 0.6458, 0.4821, 0.6604], ["N", 0.5281, 0.5111, 0.9603], ["N", 0.1792, 0.8307, 0.9628], ["O", 0.2949, 0.1307, 0.6332], ["O", 0.0418, 0.383, 0.8772], ["Si", 0.1791, 0.4064, 0.791], ["O", 0.4965, 0.0013, 0.9679], ["Si", 0.5213, 0.2643, 0.7121], ["O", 0.0168, 0.5253, 0.9641], ["O", 0.634, 0.9962, 0.6802], ["Zr", 0.7894, 0.976, 0.754], ["N", 0.1042, 0.7276, 0.8436], ["O", 0.1149, 0.9529, 0.6795], ["O", 0.8607, 0.7313, 0.8217], ["Si", 0.2576, 0.9862, 0.9421], ["O", 0.4537, 0.3008, 0.7418], ["Si", 0.0222, 0.0488, 0.9306], ["O", 0.2713, 0.5255, 0.8167], ["Zr", 0.3575, 0.3501, 0.9339], ["O", 0.7269, 0.8911, 0.8104], ["Zr", 0.7292, 0.4754, 0.8124], ["O", 0.8416, 0.1767, 0.9654], ["Si", 0.15, 0.9852, 0.6461], ["O", 0.1298, 0.9855, 0.9216], ["O", 0.2813, 0.8002, 0.7588], ["O", 0.6643, 0.8661, 0.6325], ["Zr", 0.1349, 0.8205, 0.8844], ["O", 0.8219, 0.6775, 0.9648], ["O", 0.6672, 0.8097, 0.9636], ["Si", 0.9662, 0.3189, 0.6461], ["O", 0.583, 0.177, 0.8762], ["O", 0.2114, 0.6384, 0.9248], ["Si", 0.744, 0.2105, 0.9427], ["O", 0.2869, 0.2864, 0.8471], ["O", 0.559, 0.9879, 0.7944], ["O", 0.5245, 0.8889, 0.8483], ["O", 0.9741, 0.6049, 0.7935], ["O", 0.1084, 0.2132, 0.9203], ["Si", 0.6158, 0.0454, 0.7124], ["Si", 0.6351, 0.968, 0.8225], ["O", 0.0211, 0.348, 0.8114], ["O", 0.3168, 0.1356, 0.963], ["O", 0.7596, 0.8533, 0.8624], ["O", 0.9998, 0.0158, 0.9649], ["O", 0.9525, 0.4743, 0.7266], ["O", 0.5043, 0.5032, 0.6339], ["O", 0.7101, 0.6882, 0.9143], ["Si", 0.0611, 0.9145, 0.7622], ["O", 0.6489, 0.0682, 0.9235], ["Si", 0.4589, 0.7384, 0.8681], ["O", 0.3795, 0.1376, 0.7898], ["Si", 0.678, 0.6687, 0.9493], ["N", 0.4922, 0.0948, 0.7204], ["O", 0.011, 0.9904, 0.6313], ["Si", 0.0228, 0.7454, 0.815], ["N", 0.8202, 0.1609, 0.6334], ["O", 0.8128, 0.6445, 0.6325], ["O", 0.1991, 0.3623, 0.9638], ["O", 0.8654, 0.4315, 0.8476], ["Si", 0.4209, 0.1134, 0.8892], ["Si", 0.8454, 0.8749, 0.8315], ["O", 0.1562, 0.4852, 0.7639], ["O", 0.1606, 0.8483, 0.6316], ["Zr", 0.7969, 0.2717, 0.8745], ["Zr", 0.9308, 0.8172, 0.702], ["O", 0.5825, 0.9257, 0.7381], ["O", 0.1149, 0.3211, 0.6338], ["N", 0.2595, 0.3018, 0.7882], ["N", 0.3497, 0.9626, 0.9136], ["O", 0.8599, 0.3236, 0.918], ["O", 0.2839, 0.6693, 0.8685], ["O", 0.7643, 0.6377, 0.6896], ["O", 0.8581, 0.9434, 0.7172], ["O", 0.9445, 0.3347, 0.6801], ["Zr", 0.4458, 0.4674, 0.8264], ["Zr", 0.4678, 0.8617, 0.9346], ["O", 0.7537, 0.3161, 0.7928], ["O", 0.4753, 0.3258, 0.685], ["O", 0.1214, 0.8909, 0.795], ["O", 0.3175, 0.4677, 0.9089], ["Zr", 0.0801, 0.6252, 0.7542], ["Si", 0.849, 0.3367, 0.7077], ["O", 0.3763, 0.7013, 0.966], ["O", 0.0105, 0.6815, 0.9162], ["O", 0.9189, 0.9177, 0.7729]]}, "definitions": "The barrier for holes is the channel's valence edge less the insulator's, and that for electrons is the insulator's conduction edge less the channel's. By our own rule, the glass's valence edge passes over one filled level for every 20 anions, which in oxides usually puts it 0.2 to 0.7 eV under the highest, and with nitrogen can put it further. Its conduction edge passes over up to as many empty levels that are spread over fewer than ten atoms.", "run_times": ["r²SCAN and HSE06 on the channel's crystal (8 atoms): 8 s on 16 vCPUs (Intel Xeon).", "melt, quench and vibrations of the glass with PET-MAD, 6 runs (110 atoms): 1,999 to 2,077 s each on 4 vCPUs (AMD EPYC).", "r²SCAN relaxation of the glass in the DFT code, 6 runs (110 atoms): 209 to 580 s each on 16 vCPUs (Intel Xeon).", "levels of the glass in the DFT code, once with HSE06 and twice with dielectric-dependent PBE0, 6 runs (110 atoms): 206 to 447 s each on 16 vCPUs (AMD EPYC, Intel Xeon).", "melt and quench of the insulator on the channel with PET-MAD, 10 runs (281 atoms): 1,031 to 1,779 s each on 16 vCPUs (AMD EPYC).", "r²SCAN relaxation of the stack in the DFT code, 10 runs (377 atoms): 197 to 498 s each on 16 vCPUs (AMD EPYC, Intel Xeon)."]}